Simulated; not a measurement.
{"formula": "MgMnAs", "space_group": "P4/nmm", "property": "altermagnetism and spin splitting", "method": {"name": "r²SCAN", "program": "dft", "known_error": "Its classing of a given order agreed with a second analysis for all 137 antiferromagnets in our tests, so it is as sure as the calculated order and structure."}, "notes": ["In the calculated order, spins are opposed in half of the Mn–Mn pairs at 2.82 Å and in half at 3.99 Å. The real crystal's pattern can be another.", "The remaining notes are on the crystal's structure and ground state.", "r²SCAN can give a metal moments that are too large, or that the real one lacks, and can choose the wrong order.", "r²SCAN's large moments on Mn made several metals' volumes over 5% too large in our tests."], "caution": "The crystal's structure or ground state is in some doubt; see the notes after the results.", "values": {"is_altermagnet": false, "largest_spin_moment_within_a_sphere_μB": 3.52}, "structure": {"origin_choice": 2, "cell": {"a": 3.988, "c": 6.525}, "sites": [["Mg", "2c", 0.25, 0.25, 0.3318], ["Mn", "2a", 0.75, 0.25, 0], ["As", "2c", 0.25, 0.25, 0.7429]], "relaxed_in": "r²SCAN", "starting_structure": "a calculated one from the Alexandria database"}, "ground_state": {"method": "r²SCAN", "program": "dft", "energy_above_hull_meV_per_atom": 72, "magnetic_order": "antiferromagnetic"}, "notes_on_the_results": {"notes": ["It isn't an altermagnet, since a translation takes one spin's atoms to the other's, which makes the two spins' bands the same at every k-point. None of the orders that were searched is one.", "The remaining notes are on the crystal's structure and ground state.", "In its magnetic order, a distortion strains the crystal by up to 2.6% and shifts atoms by up to 0.07 Å, which is averaged out in the structure that is given."]}}